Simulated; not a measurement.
{"formula": "C17H10AgF5N4O2", "space_group": "P-1", "property": "doping limits", "method": {"name": "r²SCAN+rVV10 supercells of the charged native defects, at one k-point, corrected for their size, and set against HSE06's band edges", "program": "VASP 6.6.1, with our DFT code for the band edges and the permittivity, and pydefect 0.10.1 for the correction", "known_error": "Where two crystals' limits differed by 0.75 eV or more, the one with the lower value had reached the higher measured carrier density in 26 of 26 p-type pairs, mostly against three oxides, and 36 of 47 n-type ones, and in wide gaps the limits can be too hopeful by 0.7 eV or more."}, "notes": ["A limit is the Fermi level at which the first of these native defects costs nothing, and says nothing of whether a dopant dissolves or is shallow. The growth may be as rich in F as the element is at 0 K, and isn't limited by the hot gas.", "The remaining notes are on the crystal's structure and ground state.", "r²SCAN+rVV10 puts Cu's and Ag's filled d levels too high, so such a compound's gap is typically 0.6 to 1.1 eV too narrow, and can close."], "values": {"host_band_gap_eV": 2.82, "p_type_limit_above_valence_band_eV": null, "n_type_limit_below_conduction_band_eV": null, "growth_for_these_limits": "the only one that competing phases leave", "are_only_lower_bounds": true}, "structure": {"cell": {"a": 5.419, "b": 10.325, "c": 14.999, "alpha": 73.44, "beta": 87.53, "gamma": 83.77}, "sites": [["Ag", "2i", 0.1696, 0.0417, 0.3881], ["C", "2i", 0.0252, 0.3615, 0.0094], ["C", "2i", 0.0862, 0.3774, 0.5635], ["C", "2i", 0.1164, 0.5436, 0.4143], ["C", "2i", 0.1485, 0.586, 0.9347], ["C", "2i", 0.1706, 0.446, 0.9452], ["C", "2i", 0.1985, 0.6913, 0.6297], ["C", "2i", 0.2061, 0.4204, 0.4769], ["C", "2i", 0.2249, 0.811, 0.8236], ["C", "2i", 0.2452, 0.7846, 0.1863], ["C", "2i", 0.2658, 0.8386, 0.2726], ["C", "2i", 0.3011, 0.6755, 0.8659], ["C", "2i", 0.3329, 0.884, 0.0961], ["C", "2i", 0.3813, 0.8855, 0.7575], ["C", "2i", 0.4024, 0.6062, 0.6146], ["C", "2i", 0.4236, 0.3395, 0.4525], ["C", "2i", 0.4633, 0.3718, 0.1621], ["C", "2i", 0.4715, 0.2004, 0.498], ["O", "2i", 0.08, 0.9152, 0.2852], ["O", "2i", 0.4632, 0.8029, 0.3149], ["N", "2i", 0.1585, 0.8212, 0.5805], ["N", "2i", 0.3246, 0.8751, 0.516], ["N", "2i", 0.3231, 0.298, 0.2274], ["N", "2i", 0.4028, 0.1686, 0.2685], ["H", "2i", 0.044, 0.2542, 0.0147], ["H", "2i", 0.0468, 0.8599, 0.8379], ["H", "2i", 0.0566, 0.6565, 0.6818], ["H", "2i", 0.157, 0.2856, 0.6151], ["H", "2i", 0.2029, 0.5757, 0.3463], ["H", "2i", 0.298, 0.4028, 0.9012], ["H", "2i", 0.3311, 0.9921, 0.7233], ["H", "2i", 0.3444, 0.1475, 0.5498], ["H", "2i", 0.3818, 0.4746, 0.1303], ["H", "2i", 0.4188, 0.4997, 0.6534], ["F", "2i", 0.0109, 0.7606, 0.173], ["F", "2i", 0.1768, 0.9978, 0.0734], ["F", "2i", 0.3426, 0.8285, 0.0251], ["F", "2i", 0.3918, 0.665, 0.1962], ["F", "2i", 0.4409, 0.0831, 0.8937]], "relaxed_in": "r²SCAN+rVV10", "starting_structure": "a measured one from the Crystallography Open Database"}, "ground_state": {"method": "r²SCAN+rVV10", "program": "our DFT code", "energy_above_hull_meV_per_atom": 345, "magnetic_order": "none"}, "notes_on_the_results": {"notes": ["The limits are from vacancies of Ag, C, O, N, H and F; the vacancies of whole C₁₄N₄H₁₀ and C₃O₂F₅ groups; interstitial Ag, C, O, N, H and F; the antisites Ag on C, Ag on O, Ag on N, Ag on H, Ag on F, C on Ag, C on O, C on N, C on H, C on F, O on Ag, O on C, O on N, O on H, O on F, N on Ag, N on C, N on O, N on H, N on F, H on Ag, H on C, H on O, H on N, H on F, F on Ag, F on C, F on O, F on N and F on H. Of the sites of C, N, H and F, only three each were calculated. Net charges are in brackets, with any spin. The elements' usual charges are no guide here, so each is taken with its electrons paired at growing charges of both signs, up to one that is too great for it, and beyond 4 only as far as its ions' full charges lead. Unpaired electrons are tried where one of those states has a level for them. A listed state needn't be the defect's stable one anywhere in the gap, and at a high charge may include carriers that the host traps beside it. A defect that rebuilds its bonds in a way that wasn't calculated may cost less, which would make a limit too hopeful. No group was calculated as an interstitial. The supercell has 156 atoms, and its images lie 10.8 Å apart. There, at one mean-value k-point, away from Γ, VASP relaxed 727 defect structures with PBEsol, and then, with r²SCAN+rVV10, each defect's best at each charge that it held. A relaxation stops, often at its first step in the second functional, once it is predicted to gain under 4 meV more in the first or 8 meV in the second, and that gain is counted. One that runs out of steps may have up to 50 meV left. The size correction (after Kumagai and Oba) uses a static permittivity of 3.1 to 4.7 by axis.", "Aligned by the mean electrostatic potential, HSE06's valence-band top lies 0.79 eV below r²SCAN+rVV10's, and its conduction-band bottom 0.37 eV above r²SCAN+rVV10's, whose gap is 1.66 eV with the supercell's settings. HSE06 can make a gap this wide too narrow, and both limits too hopeful. In our tests the limits were up to 0.7 eV too hopeful in main-group oxides and nitrides, and the gaps fell shortest in salts, while those of titanates and a tantalate were about right. The chemical potentials are bounded by the crystal's competing phases, calculated in our DFT code with r²SCAN+rVV10 at 0 K, and by H₂, N₂ and O₂ at 1000 K and 1 bar, with free energies from CODATA and the NIST-JANAF tables. Any lower form of its own formula is ignored. These energies put the crystal 342 meV per atom above its competing phases of other formulas, so it is taken as level with them, which narrows the chemical potentials' range or fixes them. No growth is in equilibrium with so unstable a crystal. Its own atoms' chemical potentials are on average 0.34 eV higher than those that are used, and one element's may be many times that, which could shift a limit either way.", "p-type limit: not settled, since a calculation gave no energy for O on Ag (+), N on Ag (2+) and F on Ag (2+), which might pin first. The structures that did settle put it at 2.58 eV or more, counted from the valence-band top into the gap. With the Fermi level at that value, the C₃O₂F₅ vacancy (+) costs nothing. This is with chemical potentials, counted from the elements at 0 K, of 0.00 eV for Ag, 0.00 eV for C, −2.08 eV for O, 0.00 eV for N, −0.85 eV for H and −2.61 eV for F, in equilibrium with elemental Ag, elemental C, solid CO₂ from the Materials Project, solid NH₄(HF)₃F from the Materials Project and solid NH₄HF₂ from the Materials Project. By these energies the crystal can't form from H₂, N₂ and O₂ at 1000 K and 1 bar (−0.71 eV for H, −1.03 eV for N and −1.10 eV for O).", "In that growth, with the Fermi level at the valence-band top, the formation energies, in the order in which the donors would pin it, are −2.58 eV for the C₃O₂F₅ vacancy (+), −1.46 eV for N on C (+), −0.90 eV for O on F (+), −0.49 eV for the H vacancy (+), −0.49 eV for F on O (+), −0.40 eV for interstitial H (+), 0.39 eV for O on C (2+), 0.28 eV for H on O (+), 0.30 eV for interstitial Ag (+), 0.41 eV for C on N (+), 0.45 eV for Ag on H (+, spin 1/2), 0.46 eV for the N vacancy (+), 0.60 eV for O on C (+, spin 1/2), 0.66 eV for Ag on C (+), 0.94 eV for O on N (+), 1.07 eV for Ag on O (+), 2.22 eV for Ag on N (2+), 1.26 eV for the O vacancy (+, spin 1/2), 1.36 eV for N on O (+), 1.42 eV for the F vacancy (+), 1.67 eV for H on C (+), 1.70 eV for Ag on F (+, spin 1/2), 1.71 eV for interstitial N (+), 2.32 eV for C on H (+), 2.46 eV for Ag on N (+, spin 1/2), 3.14 eV for F on C (+, spin 1), 3.58 eV for C on F (+) and 5.41 eV for C on Ag (+). For a lower form of the F vacancy (+), a lower form of C on Ag (+) and a lower form of F on C (+, spin 1) there is only a rough estimate from PBEsol, by which each would pin the Fermi level later. Around the C₃O₂F₅ vacancy (+), its 7 nearest H (at first 3.24 to 3.94 Å away) move by under 0.05 Å on average, its nearest C (at first 3.87 Å away) moves by under 0.05 Å on average, and its nearest F (at first 3.92 Å away) moves about 0.05 Å inwards, counted from where the group's middle was.", "n-type limit: not settled, since a calculation gave no energy for interstitial O (2−), which might pin first. The structures that did settle put it at 0.56 eV or more, counted from the conduction-band bottom into the gap. With the Fermi level at that value, O on H (−) costs nothing. This is in the same growth.", "In that growth, with the Fermi level at the conduction-band bottom, the formation energies, in the order in which the acceptors would pin it, are −0.56 eV for O on H (−), −0.39 eV for the N vacancy (−), −0.30 eV for O on F (−), −0.02 eV for the Ag vacancy (−), 0.51 eV for H on C (−), 0.54 eV for C on N (−), 0.66 eV for interstitial F (−), 1.35 eV for F on Ag (2−), 0.79 eV for interstitial H (−), 1.05 eV for the H vacancy (−), 2.35 eV for N on H (2−), 1.23 eV for F on C (−), 2.53 eV for N on F (2−), 1.30 eV for the F vacancy (−), 1.38 eV for N on H (−, spin 1/2), 1.41 eV for O on Ag (−), 1.45 eV for F on Ag (−, spin 1/2), 1.53 eV for N on C (−), 1.65 eV for Ag on C (−), 3.31 eV for H on N (2−), 1.66 eV for N on O (−), 3.38 eV for F on N (2−), 1.79 eV for N on F (−, spin 1/2), 3.62 eV for N on Ag (2−), 2.31 eV for H on N (−, spin 1/2), 2.32 eV for F on N (−, spin 1/2), 2.50 eV for C on H (−), 2.56 eV for N on Ag (−, spin 1/2), 2.58 eV for interstitial N (−), 2.60 eV for O on N (−), 2.90 eV for C on Ag (−), 3.23 eV for interstitial Ag (−, spin 1), 4.37 eV for C on F (−) and 4.45 eV for C on O (−, spin 1/2). Where a defect costs more at a greater charge, by these energies it never takes that charge with the Fermi level in the gap. For interstitial C (2−), a lower form of C on F (−), a lower form of H on N (2−), a lower form of F on C (−) and a lower form of F on N (2−) there is only a rough estimate from PBEsol, by which each would pin the Fermi level later. O on H (−) has 1 C at 1.25 Å, where H had 1 C at 1.08 Å, and lies 0.4 Å off the site.", "The Ag vacancy (+), the C vacancy (2+), the C vacancy (+), the O vacancy (2+), the N vacancy (3+), the N vacancy (2+), the H vacancy (3+), the F vacancy (3+), the F vacancy (2+), the C₁₄N₄H₁₀ vacancy (2+), the C₁₄N₄H₁₀ vacancy (+), the C₃O₂F₅ vacancy (3+), the C₃O₂F₅ vacancy (2+), interstitial Ag (3+), interstitial Ag (2+), interstitial C (2+), interstitial C (+), interstitial O (2+), interstitial O (+), interstitial N (3+), interstitial N (2+), interstitial H (3+), interstitial H (2+), interstitial F (+), Ag on C (3+), Ag on C (2+), Ag on O (3+), Ag on O (2+), Ag on N (4+), Ag on N (3+), Ag on H (2+), Ag on F (2+), C on Ag (3+), C on Ag (2+), C on O (2+), C on O (+), C on N (3+), C on N (2+), C on H (3+), C on H (2+), C on F (3+), C on F (2+), O on Ag (3+), O on Ag (2+), O on C (4+), O on C (3+), O on N (3+), O on N (2+), O on H (+), O on F (3+), O on F (2+), N on Ag (4+), N on Ag (3+), N on C (3+), N on C (2+), N on O (3+), N on O (2+), N on H (2+), N on H (+), N on F (2+), N on F (+), H on Ag (2+), H on Ag (+), H on C (3+), H on C (2+), H on O (3+), H on O (2+), H on N (2+), H on N (+), H on F (2+), H on F (+), F on Ag (4+), F on C (3+), F on C (2+), F on O (3+), F on O (2+), F on N (2+), F on N (+), F on H (2+) and F on H (+) are left out, since each doesn't hold that charge here, and takes electrons from the valence band or from distant atoms. The Ag vacancy (3−), the Ag vacancy (2−), the C vacancy (2−), the C vacancy (−), the O vacancy (2−), the O vacancy (−), the N vacancy (3−), the N vacancy (2−), the H vacancy (3−), the H vacancy (2−), the F vacancy (3−), the F vacancy (2−), the C₁₄N₄H₁₀ vacancy (2−), the C₁₄N₄H₁₀ vacancy (−), the C₃O₂F₅ vacancy (−), interstitial Ag (3−), interstitial Ag (2−), interstitial C (4−), interstitial C (3−), interstitial O (4−), interstitial O (3−), interstitial N (3−), interstitial N (2−), interstitial H (3−), interstitial H (2−), interstitial F (3−), interstitial F (2−), Ag on C (3−), Ag on C (2−), Ag on O (−), Ag on N (2−), Ag on N (−), Ag on H (2−), Ag on H (−), Ag on F (2−), Ag on F (−), C on Ag (3−), C on Ag (2−), C on O (2−), C on N (3−), C on N (2−), C on H (3−), C on H (2−), C on F (3−), C on F (2−), O on Ag (3−), O on Ag (2−), O on C (2−), O on C (−), O on N (3−), O on N (2−), O on H (3−), O on H (2−), O on F (3−), O on F (2−), N on Ag (4−), N on Ag (3−), N on C (3−), N on C (2−), N on O (3−), N on O (2−), N on H (4−), N on H (3−), N on F (4−), N on F (3−), H on Ag (2−), H on Ag (−), H on C (3−), H on C (2−), H on O (−), H on N (4−), H on N (3−), H on F (2−), H on F (−), F on Ag (4−), F on C (3−), F on C (2−), F on O (−), F on N (4−), F on N (3−), F on H (2−) and F on H (−) are left out, since each doesn't hold that charge here, and gives electrons to the conduction band or to distant atoms. The H vacancy (2+) and F on Ag (3+) are left out, since each gave no energy, so a limit may in truth lie deeper in the gap. Whether a defect holds a charge was tested only in PBEsol or r²SCAN, so a state that is left out might be held with the Fermi level between r²SCAN's band edge and HSE06's. One of the runs for each of the O vacancy (2+), the N vacancy (+), the F vacancy (+), interstitial C (2+), interstitial O (2+), interstitial N (+), interstitial N (3+), interstitial H (+), interstitial H (3+), interstitial F (+), Ag on C (+), Ag on C (3+), Ag on O (3+), Ag on N (2+), Ag on F (2+), C on O (2+), C on N (+), C on H (+), C on H (3+), C on F (+), C on F (3+), O on Ag (3+), O on C (2+), O on C (4+), O on N (3+), O on F (+), O on F (3+), N on F (2+), H on C (+), H on C (3+), H on O (3+), H on N (2+), F on C (+, spin 1), F on C (3+), F on N (2+), the C vacancy (2−), the F vacancy (−), the F vacancy (3−), interstitial C (2−), interstitial N (−), interstitial H (−), C on F (−), C on F (3−), N on Ag (2−), N on F (2−), N on F (4−), H on C (−), H on C (3−), F on C (−), F on C (3−) and F on O (−) gave no usable energy, so a cheaper form may have been missed. A hole or an electron in a wide orbital that is made of a band's own states is taken to move with that band's edge from r²SCAN to HSE06. The formation energies above include that change, which is 0.79 eV for Ag on F (+, spin 1/2), 1.58 eV for C on Ag (+), 0.74 eV for interstitial Ag (−, spin 1), 0.74 eV for interstitial N (−), 0.37 eV for C on O (−, spin 1/2), 0.74 eV for O on N (−), 0.74 eV for N on Ag (2−) and 0.74 eV for N on C (−).", "The remaining notes are on the crystal's structure and ground state.", "Its volume ends 7% smaller than in the measured structure from which it began. The calculation leaves out thermal and zero-point expansion."]}, "run_times": {"this_property": ["Our DFT code, r²SCAN single point, 2 runs (78 atoms): 12 s (18 k-points) and 31 s (60 k-points) on 16 vCPUs (AMD EPYC).", "Our DFT code, r²SCAN single point with band energies, 3 runs (78 atoms): from 19 s (30 k-points, bands at 4 k-points) to 37 s (18 k-points, bands at 57 k-points) on 16 vCPUs, summing to 84 s.", "Our DFT code, HSE06 single point (78 atoms, 8 k-points): 3.4 min on 32 vCPUs (Intel Xeon).", "Our DFT code, r²SCAN DFPT Γ-point phonons, permittivity and Born charges with their ground state (78 atoms, 24 k-points, further k-points of its own for the field's response): 9.3 min on 16 vCPUs (AMD EPYC).", "pydefect, finite-size charge corrections, 679 runs: 2 to 5 s each on 4 vCPUs, summing to 29 min.", "Our DFT code, r²SCAN DFPT permittivity and Born charges with their ground state (78 atoms, 24 k-points, further k-points of its own for the field's response): 4.4 min on 16 vCPUs (AMD EPYC).", "Our DFT code, RPA@r²SCAN dielectric matrix at one q-point with its ground state (78 atoms, 2 k-points, 3,336 empty bands, 100 eV screening cutoff): 8.2 min on 16 vCPUs (Intel Xeon).", "Our DFT code, DD-RSH-CAM single point (78 atoms, 8 k-points): 3.1 min on 32 vCPUs (AMD EPYC).", "Its runs, timed or not, include those on the perfect crystal, and any on an element, but not those behind its hull of competing phases."]}}